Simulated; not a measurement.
{"title": "Ta dissolved in NbC", "series": ["Guests in NbC, between the sites", "Guests in NbC, on the Nb site", "Ta in conducting carbides, between the sites", "Ta in conducting carbides, on a metal's site"], "method": "Plane-wave PAW DFT in our DFT code, in a neutral periodic cell of the ideal crystal, of fixed size, at 0 K, with no zero-point energy or spin–orbit coupling. The learned potential PET-OMat-S 1.0 proposed starting structures, and gives none of the values. r²SCAN relaxed them with quicker settings: a 2×2×2 k-mesh, a smearing of 0.2 eV, coarser grids, larger cores for a host's late metals, and plane waves that fade out around 390 eV. r²SCAN's energies are single points at those structures, on a 5×5×5 mesh (interpolated from a coarser one) with that cutoff at 390 eV and a search for lower electronic and magnetic states, and are extrapolated from a smearing of 0.1 eV to none. PBEsol, RPBE and optB86b-vdW gave single points on the coarse mesh, with spin only where r²SCAN has moments and with those structures stretched to each one's own lattice, and take r²SCAN's correction for the mesh. Tantalum has 13 valence electrons.", "definitions": "A solution energy is that of putting one guest atom in the crystal, and is positive where that costs energy. The guest comes from body-centred cubic Ta. A removed host atom goes to a reservoir at either of two limits. Each is where the host meets that pure element (body-centred cubic Nb; diamond) or, if that comes first, where the other element's vacancies cost nothing. Each method has its own limits, which are named as in r²SCAN. These are outer bounds, which ignore antisites, the host's other compounds and any that the guest would form. A relaxation volume is by how much the defect would swell a free crystal, from the cell's pressure. The strain energy is roughly what that swelling would take off the solution energy, and hasn't been taken off. A route's highest saddle includes the making of any vacancy, and so is its activation energy in equilibrium, along its easiest direction. Routes and sites that aren't listed aren't compared, and may be lower.", "known_errors": "These solution energies haven't been checked against measurements. Interstitials' barriers in compounds haven't been checked against measurements. In compounds, activation energies were on average 51% off the measured ones, and 9 of 10 were too high. That misses our mark for the values. In tests, a final mesh 1.6 times as dense moved 9 solution energies by 0.03 eV on average (0.9% of their size, and 0.06 eV at most). Cells of twice the size moved 15 solution energies by 0.05 eV on average (1.4% of their size, and 0.19 eV at most). VASP in our DFT code's place moved 9 solution energies by 0.01 eV on average (0.3% of their size, and 0.03 eV at most).", "doubts": ["Some of these results are doubtful; see the notes after them."], "host": {"name": "NbC", "structure": "rock salt", "space_group": "Fm-3m (225)", "r²SCAN lattice constants, Å": [4.482, 4.482, 4.482], "r²SCAN bulk modulus, GPa": 311, "supercell": "128 sites, at least 12.68 Å from their images", "formation energy, eV per atom": {"r²SCAN": -0.69, "PBEsol": -0.63, "RPBE": -0.61, "optB86b-vdW": -0.65}, "r²SCAN mean Bader charges, e": {"Nb": 1.85, "C": -1.85}, "r²SCAN chemical potentials, in eV from the pure elements'": {"Nb-rich (where C vacancies cost nothing)": {"Nb": -1.32, "C": -0.06}, "C-rich": {"Nb": -1.38, "C": 0.0}}}, "sites": {"on the Nb site": {"solution energy, eV": {"against pure Nb": {"r²SCAN": -0.13, "PBEsol": -0.13, "RPBE": -0.12, "optB86b-vdW": -0.12}, "Nb-rich (where C vacancies cost nothing)": {"r²SCAN": -1.45, "optB86b-vdW": -1.3}, "C-rich": {"r²SCAN": -1.51, "optB86b-vdW": -1.43}}, "agreement": "r²SCAN, PBEsol, RPBE and optB86b-vdW put its value against pure Nb from -0.13 to -0.12 eV, a spread of 8% of r²SCAN's value.", "in r²SCAN": {"guest's nearest atoms' distances, Å": {"C": [2.21, 2.21, 2.22, 2.23, 2.24, 2.24]}, "guest's Bader charge, e": 2.04, "guest's Bader volume, Å³": 10.7, "guest's moment, μB": 0.0, "relaxation volume, Å³": -0.3, "those distances in the perfect crystal, Å": {"C": [2.24, 2.24, 2.24, 2.24, 2.24, 2.24]}, "guest's distance from the site, Å": 0.02, "largest move of a host atom, Å": 0.03, "strain energy of the fixed cell, eV": 0.0, "atoms around the guest (x y z from it, Å)": "C 0.00 0.01 -2.21; C 0.00 -2.21 0.02; C 2.22 0.01 0.02; C -2.23 0.01 0.02; C 0.00 2.24 0.02; C 0.00 0.01 2.24; Nb 2.25 -0.01 -2.21; Nb 2.25 -2.22 0.00; Nb 2.24 0.03 2.24; Nb 2.24 2.24 0.03; Nb -0.02 2.27 -2.21; Nb 0.02 2.24 2.24; Nb 0.02 -2.25 -2.25; Nb -2.25 0.03 -2.24; Nb -2.25 -2.25 0.04; Nb -0.02 -2.22 2.28; Nb -2.24 2.27 0.00; Nb -2.24 0.00 2.28"}}, "added, as an interstitial": {"solution energy, eV": {"r²SCAN": 10.03, "PBEsol": 10.23, "RPBE": 9.79, "optB86b-vdW": 10.06}, "agreement": "r²SCAN, PBEsol, RPBE and optB86b-vdW put it from 9.79 to 10.23 eV, a spread of 4% of r²SCAN's value.", "in r²SCAN": {"form": "The guest is on a site of Nb, 0.11 Å from its centre. Empty or shared site: Nb (3.3 Å from the guest). An atom of Nb (2.9 Å from the guest) lies off the sites, 1.98 Å from an atom of C. An atom of Nb (3.9 Å from the guest) lies off the sites, 1.98 Å from an atom of C.", "guest's nearest atoms' distances, Å": {"C": [2.17, 2.18, 2.2, 2.28, 2.29, 2.33]}, "guest's Bader charge, e": 1.97, "guest's Bader volume, Å³": 10.9, "guest's moment, μB": 0.0, "relaxation volume, Å³": 26.5, "atoms around the guest (x y z from it, Å)": "C 0.10 -0.04 2.17; C -2.18 -0.03 -0.03; C 0.08 2.20 -0.04; C -0.22 0.02 -2.27; C 0.08 -2.29 -0.06; C 2.32 -0.04 -0.27; Nb 1.57 -0.82 -2.27; Nb -2.15 -0.04 2.21; Nb -2.16 2.21 -0.04; Nb 0.11 2.19 2.19; Nb 0.12 -2.27 2.16; Nb -2.17 -2.28 -0.04; Nb 2.34 -0.04 2.16; Nb 0.06 2.24 -2.28; Nb -2.25 0.01 -2.28; Nb 2.30 2.30 0.00; Nb 2.39 -2.38 0.00; Nb -0.19 -2.57 -2.27", "strain energy of the fixed cell, eV": 0.47}}}, "compared": {"Nb-rich (where C vacancies cost nothing)": {"lowest of these sites": {"r²SCAN": "Nb site", "optB86b-vdW": "Nb site"}, "each route's highest saddle over the guest on its lowest site, eV": {"as an interstitial": {"r²SCAN": 12.07, "optB86b-vdW": 12.0}, "by Nb vacancies": {"r²SCAN": 8.22, "optB86b-vdW": 8.8}}, "lowest of these routes": {"r²SCAN": "by Nb vacancies", "optB86b-vdW": "by Nb vacancies"}}, "C-rich": {"lowest of these sites": {"r²SCAN": "Nb site", "optB86b-vdW": "Nb site"}, "each route's highest saddle over the guest on its lowest site, eV": {"as an interstitial": {"r²SCAN": 12.13, "optB86b-vdW": 12.12}, "by Nb vacancies": {"r²SCAN": 8.16, "optB86b-vdW": 8.67}}, "lowest of these routes": {"r²SCAN": "by Nb vacancies", "optB86b-vdW": "by Nb vacancies"}}}, "notes_on_the_results": {"doubts": ["In PBEsol and RPBE, unlike r²SCAN, this ideal crystal would gain by forming vacancies or its elements at any chemical potentials, so they have no values at the limits. In PBEsol that may come only from a slight distortion of the perfect supercell.", "The route as an interstitial has doubts, which its own record lists.", "The route by Nb vacancies has doubts, which its own record lists."]}, "run_times": ["r²SCAN relaxation of the perfect supercell, in our DFT code (128 atoms): 99 s on 16 vCPUs (AMD EPYC).", "r²SCAN single points at the full cutoff, on the fine mesh with a search for lower electronic states, and on the coarse mesh, in our DFT code (128 atoms): 658 s on 16 vCPUs (AMD EPYC).", "single points in PBEsol, RPBE, optB86b-vdW, in our DFT code (128 atoms): 96 s on 8 vCPUs (AMD EPYC).", "relaxations of a reference crystal or molecule in each functional, in our DFT code, 8 runs (1 to 8 atoms): 4 to 11 s each on 8 vCPUs (AMD EPYC).", "a search for single sites' forms with the learned potential PET-OMat-S 1.0, which only proposes structures (128 atoms): 59 s on 4 vCPUs (AMD EPYC).", "r²SCAN relaxations of one site, in our DFT code (128 atoms): 220 s on 8 vCPUs (AMD EPYC).", "r²SCAN single points at the full cutoff, on the fine mesh with a search for lower electronic states, and on the coarse mesh, in our DFT code, 5 runs (128 to 129 atoms): 28 to 42 s each on one H100.", "single points in PBEsol, RPBE, optB86b-vdW, in our DFT code, 2 runs (128 to 129 atoms): 12 to 28 s each on one H100.", "a search for forms and paths with the learned potential PET-OMat-S 1.0, which only proposes structures, 2 runs (129 atoms): 1,247 to 1,489 s each on 8 vCPUs (AMD EPYC, Intel Xeon).", "a stretch of the search for the lowest path, which is many r²SCAN relaxations and elastic bands, in our DFT code, 2 runs (129 atoms): 766 to 1,029 s each on one H100."]}